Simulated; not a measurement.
{"formula": "Nb14MoIn", "space_group": "P4/mmm", "property": "plasma frequency and Fermi velocity", "method": {"name": "r²SCAN", "program": "The DFT code and BoltzTraP2 26.3.1", "known_error": "In our tests on 28 metals, its plasma frequencies missed the measured ones by 13% in the median and were mostly too high, most of all in the magnets Fe and FeSn, at 1.7 and 2.6 times the measured."}, "notes": ["BoltzTraP2 interpolated the bands from 196 irreducible k-points. The sums over the Fermi surface are at 300 K, without spin–orbit coupling. The plasma frequency is Drude's, unscreened. All electrons are taken to have one mean free path λ, which isn't calculated. Correlations that make electrons heavier are left out."], "structure": {"cell": {"a": 6.614, "c": 6.607}, "sites": [["Nb", "1a", 0, 0, 0], ["Nb", "1c", 0.5, 0.5, 0], ["Nb", "2e", 0, 0.5, 0.5], ["Nb", "2f", 0, 0.5, 0], ["Nb", "8r", 0.2415, 0.2415, 0.2479], ["Mo", "1b", 0, 0, 0.5], ["In", "1d", 0.5, 0.5, 0.5]], "relaxed_in": "r²SCAN", "starting_structure": "a calculated one from the Alexandria database"}, "values": {"plasma_frequency_eV": 4.84, "rms_fermi_velocity_1e5_m_per_s": 3.62, "resistivity_times_mean_free_path_1e-16_ohm_m2": 8.57, "lowest_plasma_frequency_eV": 4.81, "highest_plasma_frequency_eV": 4.9, "resistivity_times_mean_free_path_along_best_axis_1e-16_ohm_m2": 8.06, "resistivity_times_mean_free_path_along_worst_axis_1e-16_ohm_m2": 8.85}, "ground_state": {"method": "r²SCAN", "program": "dft", "energy_above_hull_meV_per_atom": 20, "magnetic_order": "none"}, "notes_on_the_results": {"notes": ["The plasma frequency is 4.81 eV in the ab plane and 4.90 along c, with a root mean square of 4.84. On their own k-mesh, these sums have 1.24 states per eV and atom at the Fermi level.", "The resistivity times λ is 8.85 × 10⁻¹⁶ Ω m² in the ab plane and 8.06 along c, with a harmonic mean of 8.57."]}, "run_times": {"this_property": ["r²SCAN single point with band energies, 5 runs (16 atoms, 150 k-points): from 7 s (bands at 36 k-points) to 29 s (bands at 320 k-points) on 16 vCPUs, summing to 89 s.", "BoltzTraP2, band interpolation and Boltzmann transport, 3 runs (16 atoms, 14 bands): from 4 s (36 irreducible k-points) to 6 s (196 irreducible k-points) on 4 vCPUs (AMD EPYC), summing to 15 s.", "Together these used 25 vCPU-minutes."]}}